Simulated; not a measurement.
{"formula": "LaScAs2", "space_group": "R-3m", "property": "relaxed structure and formation energy", "method": {"name": "r²SCAN", "program": "dft", "known_error": "On compounds other than oxides and halides in our tests, it missed measured formation enthalpies by 0.06 eV per atom and volumes by 1.6% on average. Its competing phases and elements may have used any of our builds. Put on one zero, their energies agreed within 0.13 meV per atom in nine of ten, but about one magnetic run in fifty ended in another state."}, "notes": ["A learned potential took the relaxation's first steps, and DFT finished it. No distortion of lower symmetry was looked for, except any that an order of spins or orbitals brings, so the crystal may be unstable against one.", "The hull is built from a list of measured and predicted phases of these elements, in the same method. Most of those were relaxed by a learned potential and then loosely by DFT, which in a few left the potential's cell as it was.", "In our tests the cohesive energies of 22 transition metals missed by 0.4 eV per atom on average, and a compound carries its elements' errors in proportion.", "The states at the Fermi level are averaged over about 0.1 eV.", "Our list of phases has no other structure of this formula, so none was compared."], "values": {"formation_energy_eV_per_atom": -1.659, "energy_above_hull_meV_per_atom": 56, "cohesive_energy_eV_per_atom": 5.08, "band_gap_eV": 0.0, "states_at_fermi_level_per_eV_per_atom": 0.09, "unenhanced_sommerfeld_coefficient_mJ_per_K2_per_mol_of_atoms": 0.21, "density_g_per_cm3": 5.55, "volume_Å3_per_atom": 24.95, "magnetic_order": "none", "dimensions_of_bonding": 3, "is_polar": false, "nearest_neighbours_Å": {"Sc–As": 2.82, "La–As": 3.04}, "neighbours": {"La": "6 As at 3.04 Å [LaAs₆ octahedron, angles 86 to 94°]", "Sc": "6 As at 2.82 Å [ScAs₆ octahedron, angles 85 to 95°]", "As": "3 Sc at 2.82 Å and 3 La at 3.04 Å"}, "lowest_mixture_of_other_formulas": [{"formula": "LaAs", "space_group": "Fm-3m", "share_of_atoms": 0.5, "formation_energy_eV_per_atom": -1.838, "structure_is_from": "the Materials Project"}, {"formula": "ScAs", "space_group": "Fm-3m", "share_of_atoms": 0.5, "formation_energy_eV_per_atom": -1.593, "structure_is_from": "the Materials Project"}], "energy_above_that_mixture_meV_per_atom": 56}, "structure": {"cell": {"a": 4.142, "c": 20.149}, "sites": [["La", "3a", 0, 0, 0], ["Sc", "3b", 0, 0, 0.5], ["As", "6c", 0, 0, 0.2405]], "relaxed_in": "r²SCAN", "before_relaxation": {"source": "a calculated one from the Alexandria database", "space_group": "R-3m", "cell": {"a": 4.146, "c": 20.095}, "sites": [["La", "3a", 0, 0, 0], ["Sc", "3b", 0, 0, 0.5], ["As", "6c", 0, 0, 0.2405]]}}, "notes_on_the_results": {"notes": ["Through its 6 As, La shares edges with 6 La and 6 Sc, and corners with 6 Sc. Through its 6 As, Sc shares edges with 6 La and 6 Sc, and corners with 6 La.", "The formation energy is relative to double hcp La, hcp Sc (ferromagnetic in r²SCAN, unlike the real metal; the moments lower that metal by about 40 meV per Sc atom) and black As (not its usual form).", "No lower state came from starting with parallel spins.", "It has no gap, as the valence and conduction bands overlap, by at least 0.51 eV."]}, "run_times": {"relaxation_and_ground_state": ["The learned potential PET-MAD, first guess at the structure, which DFT may not use (4 atoms): 9 s on 4 vCPUs (AMD EPYC).", "r²SCAN single point, 4 runs (4 atoms): from 4 s (392 k-points, light settings) to 8 s (392 k-points, spin-polarised, light settings) on 4 vCPUs (AMD EPYC), summing to 27 s.", "r²SCAN relaxation (4 atoms, 500 k-points, 4 steps): 9 s on 4 vCPUs (AMD EPYC).", "r²SCAN relaxation (4 atoms, 2,048 k-points, 4 steps): 17 s on 16 vCPUs (AMD EPYC).", "r²SCAN single point with band energies, 2 runs (4 atoms, 500 k-points): 7 s (bands at 9 k-points) and 8 s (bands at 213 k-points) on 4 vCPUs (AMD EPYC).", "r²SCAN single point with band energies (4 atoms, 500 k-points, bands at 739 k-points): 8 s on 16 vCPUs (AMD EPYC).", "Together these used 11 vCPU-minutes."]}}